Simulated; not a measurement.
{"formula": "Na5CaH7", "space_group": "Cmcm", "property": "effective masses", "method": {"name": "r²SCAN without spin–orbit coupling or phonons, as the bare bands' conductivity masses, averaged over each edge's carriers at 300 K", "program": "The DFT code and BoltzTraP2 26.3.1", "known_error": "We have no test on bands as narrow as its holes', whose masses depend strongly on the functional, and whose real carriers often hop as small polarons, while in our tests the electrons' masses of 12 semiconductors were 8% off HSE06's."}, "notes": ["A carrier's mass is the harmonic mean over directions.", "The distance to the next band is the least at one k-point, among the states within 0.1 eV of the edge.", "Coordinates of k are in the reciprocal axes of the conventional cell.", "The remaining notes are on the crystal's structure and ground state.", "The gap in r²SCAN is typically 20 to 30% too narrow, by our tests."], "values": {"electron_mass_mₑ": 0.73, "electron_masses_by_direction_mₑ": {"along b": 0.36, "along a": 0.93, "along c": 4.5}, "electron_density_of_states_mass_mₑ": 1.0, "effective_density_of_conduction_states_at_300_K_per_cm3": 2.5e+19, "conduction_bottom_at": "Γ", "distance_to_the_next_conduction_band_eV": 0.0, "hole_mass_mₑ": 3.2, "hole_masses_by_direction_mₑ": {"along a": 2.6, "along b": 2.8, "along c": 5.2}, "hole_density_of_states_mass_mₑ": 8.2, "effective_density_of_valence_states_at_300_K_per_cm3": 5.9e+20, "valence_top_at": "near k = (0.28, 0.19, 0)", "distance_to_the_next_valence_band_eV": 0.0}, "structure": {"cell": {"a": 3.343, "b": 11.118, "c": 19.085}, "sites": [["Na", "4a", 0, 0, 0], ["Na", "8f", 0, 0.2753, 0.0759], ["Na", "8f", 0, 0.4569, 0.6515], ["Ca", "4c", 0, 0.8032, 0.25], ["H", "4c", 0, 0.4375, 0.25], ["H", "8f", 0, 0.0942, 0.6189], ["H", "8f", 0, 0.1975, 0.1833], ["H", "8f", 0, 0.3656, 0.5369]], "relaxed_in": "r²SCAN", "starting_structure": "a calculated one from the Alexandria database"}, "ground_state": {"method": "r²SCAN", "program": "dft", "energy_above_hull_meV_per_atom": 31, "magnetic_order": "none"}, "notes_on_the_results": {"notes": ["The valence band comes within 0.02 eV of its top at a point near k = (0.3, 0, 0.33) too."]}, "run_times": {"this_property": ["r²SCAN single point with band energies, 6 runs (26 atoms, 40 k-points): from 8 s (bands at 44 k-points) to 50 s (bands at 230 k-points) on 16 vCPUs, summing to 1.7 min.", "r²SCAN single point with band energies (26 atoms, 40 k-points, bands at 1 k-point): 20 s on 4 vCPUs (Intel Xeon).", "BoltzTraP2, band interpolation and Boltzmann transport (26 atoms, 9 bands, 575 irreducible k-points): 29 s on 4 vCPUs (AMD EPYC).", "Together these used 31 vCPU-minutes."]}}